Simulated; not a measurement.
{"material": "amorphous C₅₆H₂₈Si₁₁O₅ at 1.690 g/cm³", "nominal_atomic_percent": {"C": 56.0, "H": 28.0, "O": 5.0, "Si": 11.0}, "how_its_cells_were_made": "Learned potentials (NEPs) cooled 6 melts of about 121 atoms (starting temperature 4000 K) at 8.8 to 35 K/ps, at the stated density. Of several coolings of each, the amorphous one of lowest energy was annealed by the learned potential PET-MAD. The amorphous ones were 4 from NEP89 and 1 from the NEP fitted to PBEsol. VASP, in r²SCAN+rVV10 without spin, then relaxed each glass's atoms at 0 K. Springs hindered gas molecules from forming while it was hot, and O from bonding to C or H. The density is an input. So fast a quench leaves far more dangling bonds than a real film has, and the composition may really crystallise or unmix.", "remarks": ["Some of these results are doubtful; see the notes after them."], "cell": "Number 2 of 5. One cell's values scatter about the glass's.", "atoms_in_the_cell": {"C": 68, "H": 34, "O": 6, "Si": 14}, "structure": {"method": "A learned potential's quench, last relaxed in r²SCAN+rVV10 by our DFT code.", "cubic_cell_side_angstrom": 10.961, "positions_angstrom": {"C": [[5.0, 1.74, 8.38], [4.58, 1.89, 2.81], [4.57, 3.4, 2.87], [3.46, 5.28, 6.22], [4.78, 2.58, 0.55], [7.15, 5.81, 0.74], [6.25, 4.58, 4.32], [3.12, 8.79, 4.94], [2.52, 9.6, 0.34], [6.23, 2.38, 10.79], [4.23, 3.79, 1.4], [3.23, 9.06, 1.43], [1.19, 6.48, 3.67], [2.04, 9.71, 5.24], [4.59, 6.38, 8.1], [9.82, 2.25, 3.88], [8.66, 3.34, 0.1], [2.85, 9.5, 2.68], [4.76, 0.3, 8.49], [3.65, 8.87, 3.68], [1.63, 6.24, 4.96], [6.77, 4.85, 10.81], [4.42, 8.24, 1.58], [7.31, 3.47, 0.0], [4.83, 7.4, 10.26], [10.76, 1.25, 3.52], [6.89, 7.38, 2.46], [10.3, 5.8, 5.69], [4.74, 3.96, 7.84], [0.44, 10.63, 6.89], [6.04, 7.95, 3.39], [9.36, 5.7, 6.86], [3.2, 9.41, 10.06], [9.87, 1.51, 6.17], [9.82, 1.26, 1.32], [5.23, 7.52, 0.67], [6.45, 6.96, 1.2], [4.76, 1.47, 1.56], [2.68, 3.88, 1.29], [6.0, 2.52, 9.24], [1.42, 10.54, 4.25], [9.66, 0.81, 10.86], [10.8, 6.32, 3.38], [9.72, 2.3, 0.2], [4.41, 2.61, 7.5], [0.4, 0.5, 4.56], [1.78, 10.36, 2.92], [5.17, 6.29, 9.38], [10.87, 0.59, 5.87], [6.72, 1.02, 0.47], [0.7, 5.87, 5.94], [1.03, 10.91, 1.84], [5.96, 3.82, 3.28], [9.39, 2.37, 5.18], [3.48, 7.71, 5.85], [9.88, 6.0, 4.37], [0.0, 0.87, 2.17], [2.32, 9.16, 7.61], [5.84, 5.05, 9.74], [2.98, 6.43, 5.57], [1.58, 9.77, 6.53], [5.49, 0.28, 1.05], [5.6, 3.94, 8.94], [4.73, 8.23, 2.97], [1.39, 10.46, 0.52], [4.04, 8.4, 9.65], [6.5, 8.31, 4.73], [4.32, 5.22, 7.33]], "H": [[9.42, 2.91, 3.13], [4.68, 1.28, 3.7], [3.85, 3.84, 3.56], [8.83, 5.92, 4.13], [1.88, 6.79, 2.89], [8.31, 5.73, 6.56], [1.06, 5.71, 6.95], [4.94, 10.69, 0.29], [10.45, 6.5, 2.37], [6.76, 3.41, 2.67], [5.78, 10.54, 1.83], [2.26, 2.86, 1.29], [5.48, 5.01, 4.95], [9.53, 4.78, 7.44], [3.07, 4.34, 5.86], [8.65, 3.12, 5.44], [9.16, 4.31, 0.07], [4.06, 2.39, 10.7], [1.67, 8.64, 8.32], [7.73, 10.95, 9.11], [3.73, 2.31, 6.71], [2.55, 4.34, 9.55], [4.68, 4.75, 1.15], [7.89, 7.09, 2.77], [9.48, 1.56, 7.19], [7.96, 5.52, 1.41], [6.97, 2.32, 8.76], [7.22, 1.37, 1.38], [2.28, 4.34, 2.2], [5.22, 10.9, 9.41], [10.69, 2.74, 10.91], [8.92, 1.24, 1.92], [7.28, 4.81, 4.58], [5.96, 7.75, 5.51]], "O": [[8.71, 7.48, 9.2], [8.23, 9.37, 0.11], [1.96, 6.53, 10.91], [10.25, 7.34, 0.32], [0.16, 6.67, 8.88], [10.44, 9.41, 9.68]], "Si": [[1.07, 0.96, 8.31], [1.94, 4.82, 10.82], [5.48, 9.97, 7.27], [6.51, 10.3, 5.14], [2.94, 10.63, 8.69], [9.35, 8.41, 10.38], [8.04, 0.01, 10.56], [9.81, 7.15, 7.98], [8.26, 8.69, 5.35], [4.02, 8.12, 7.62], [0.37, 6.36, 10.48], [7.68, 9.47, 7.35], [0.17, 10.87, 10.13], [9.94, 9.29, 6.99]]}}, "density": {"method": "It's an input.", "g_per_cm3": 1.69}, "pressure": {"method": "The static pressure at that density, in r²SCAN+rVV10 by our DFT code.", "known_error": "It was within 1.5 GPa of VASP's in 19 films. It depends on the quench, and isn't a prediction of a deposited film's stress.", "gpa": 0.5}, "thermal_conductivity": {"method": "Calculated by the harmonic theory of Allen and Feldman, in r²SCAN+rVV10 without spin, by our plane-wave PAW DFT code. That relaxed the cell's atoms again at its volume, to 0.003 eV/Å, and found its force constants by perturbation theory, at 500 eV and the k-point (¼, ¼, ¼). They were interpolated to 4×4×4 wavevectors. The long-ranged forces of the Born charges are left out in this cell, where the filled and empty levels at that k-point, which may be a defect's, lie within 0.5 eV, and the levels there are smeared by 0.05 eV. A mode's diffusivity sums its couplings to the others by the heat flux, and we gave that sum's delta function a Gaussian's standard deviation of 2.3 meV, which is four spacings of the lower half of the modes. The modes have Bose–Einstein statistics, and the structure is frozen at every temperature. Anharmonicity, the long free paths of sound waves, any electrons' heat and a film's interfaces are left out.", "known_error": "It failed its check, and can read far too low. For 17 films of silicon nitride, silicon and carbon at room temperature, it gave a median 0.7 of the measured value, and 0.4 to 1.0 for eight in ten. It told them apart no better than one constant does. Hydrogenated silicon came out at a third of the measured value, and a bulk diamond-like carbon at under a tenth. Three carbon films read 0.8 to 1.5 at room temperature, and 0.4 to 0.9 at 100 K.", "at_300_k_w_per_m_k": 0.589, "along_x_y_and_z_at_300_k_w_per_m_k": [0.535, 0.602, 0.63], "by_temperature_w_per_m_k": {"100 K": 0.267, "150 K": 0.378, "200 K": 0.465, "250 K": 0.534, "300 K": 0.589, "400 K": 0.669, "500 K": 0.721, "600 K": 0.757}}, "notes_on_the_results": {"remarks": ["1 of the 6 melts ended with crystallites or stacked layers, and is left out."]}, "run_times": ["r²SCAN+rVV10 relaxation, perturbation theory and Allen–Feldman sums in our DFT code (122 atoms): 614 s on 16 vCPUs (AMD EPYC)."]}